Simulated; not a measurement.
{"material": "amorphous SiO₂/largely crystalline HfO₂ with an oxide layer of 75% Y and 25% Nb", "family": "dipole layers between amorphous silica and largely crystalline hafnia", "design": {"dopant": "Nb", "codopant": "Y", "share": 75}, "added_cations_1e14_per_cm2": {"Nb": 1.81, "Y": 5.44}, "method": "Learned potentials made this structure. NEP89 quenched the two films, and PET-MAD relaxed them, and then, with every mass set to 25 u, melted the middle of the stack at 5000 K, held it at 3200 K for 4.5 ps, cooled it to 1400 K in 9 ps and then to 100 K, and relaxed it. r²SCAN at 500 eV (PAW, Γ point, dipole correction) then relaxed it for up to 12 steps, towards 0.12 eV/Å. Atoms tagged 0 stayed where the potentials put them, and those tagged 2 moved as one body. The undoped stacks' and crystalline oxides' values were calculated beforehand in the DFT code, with the same PAW files. A threshold shift is the vacuum step of a blank, which is the same stack with a layer of HfO₂, less this stack's.", "check_against_measurements": "This method missed its check: for six elements, differences between mean shifts were 0.32 V off, where 0.25 was allowed and predicting no change gives 0.44. That supports a large change's direction, and not its size. The other quantities are unchecked. No measured shift was compared for Nb. Measured with Y alone, in other stacks: −0.14 V for 0.1 nm of its oxide, and −0.22 V for 0.7 nm (Zheng et al., IEEE Transactions on Electron Devices, 2022).", "limits": "There is no silicon channel, gate metal or fixed charge, and the layer was put at the interface by hand. The potentials have no explicit long-range electrostatics. PET-MAD's energies favour large dipoles more than r²SCAN's do, so it probably exaggerates differences between layers. The slab's free faces can set its gap. The melt's height is fixed by an assumed volume for each oxide, which the added thickness mostly repeats.", "note": "This is one small glass. Its step scatters from glass to glass by 0.6 to 1.2 V, depending on the layer, so only the mean of many is a prediction. A state's shares are as the DFT code divides it among the atoms, and another division would give other shares.", "zero_of_the_shifts": "The blank only adds HfO₂ to HfO₂, which should shift nothing, yet its vacuum step lies 0.26 ± 0.05 V from that of the stack with no layer, for an unknown cause. So the zero of these shifts is unsure by about that much, and those from the blank were mostly more negative than the measured ones.", "threshold_shift_of_all_cells_V": {"mean": -0.374, "standard_error": 0.071, "cells": 128, "mean_from_the_stack_with_no_layer": -0.109}, "r2SCAN": {"vacuum_step_hafnia_less_silica_eV": -0.668, "slab_gap_eV": 2.971, "highest_filled_state_shares": {"O": 0.95, "Si": 0.0, "Hf": 0.03, "Y": 0.02, "Nb": 0.0}, "lowest_empty_state_shares": {"O": 0.35, "Si": 0.01, "Hf": 0.06, "Y": 0.01, "Nb": 0.58}, "threshold_shift_V": -0.959, "largest_force_left_eV_per_angstrom": 0.069, "dopants": {"Nb": {"effective_coordination_number": 4.94, "oxygen_bond_angstrom": 1.94, "share_of_its_oxygens_on_Si": 0.1, "share_of_its_oxygens_on_Hf": 0.8}, "Y": {"effective_coordination_number": 4.87, "oxygen_bond_angstrom": 2.258, "share_of_its_oxygens_on_Si": 0.42, "share_of_its_oxygens_on_Hf": 0.65}}, "Si_O_Si_bridges": 42, "oxygens_on_one_Si": 12, "O_O_bonds": 0}, "structure_from_the_learned_potentials": {"cell_angstrom": [10.5, 10.5, 30.0], "elements": "O O O Si O Si Si Si O O O O O O Si O Si Si O O O O O O Si O Si O O Si Si Si O Si O O O Si Si O O O O O O O O Si O O O Si O Si O O O O O O Si O Si O Si O Si O Si O Si O O O O O O O Hf O O O O O O Hf Hf Hf O Hf O Hf O O Hf O O O O O O O O O O Hf O O Hf O O O O Hf O Hf Hf O O O O Hf O Hf O O Hf O O O Hf Hf O O Hf Hf Hf Hf O Hf Hf O O Hf O Y O O O Nb Y O O Y Y O O O Y Y Nb O O O O O", "tags": "1010001111111110011110001100010101011111001110111010111000000010011100001121121121221222111112221212112112221122111122222121122111112122222122211111111111111111111111", "positions_angstrom": [[6.696, 7.334, 14.292], [4.009, 0.845, 6.063], [2.453, 1.814, 10.491], [4.506, 9.771, 6.178], [3.148, 3.468, 6.53], [2.521, 4.906, 7.127], [3.39, 5.076, 10.06], [9.204, 2.931, 9.596], [0.907, 8.513, 12.933], [8.91, 7.641, 12.677], [0.022, 2.345, 10.336], [8.196, 0.886, 11.348], [1.869, 5.057, 10.596], [7.087, 9.602, 12.513], [5.074, 2.127, 12.571], [4.399, 2.02, 8.423], [7.486, 9.611, 6.369], [3.965, 2.171, 10.02], [3.272, 9.708, 13.352], [4.902, 1.421, 11.104], [6.305, 7.365, 11.77], [7.993, 0.663, 6.228], [10.472, 0.589, 6.612], [8.596, 8.468, 5.955], [1.682, 9.889, 13.37], [6.483, 5.202, 10.352], [9.773, 7.464, 6.511], [3.448, 8.718, 5.467], [9.188, 4.302, 8.64], [1.515, 4.883, 12.135], [3.411, 1.947, 7.126], [7.446, 6.965, 12.922], [0.634, 7.739, 5.621], [1.143, 1.969, 11.437], [2.069, 1.305, 7.784], [8.202, 2.876, 14.176], [6.333, 4.571, 15.491], [7.511, 9.967, 10.974], [10.43, 7.506, 12.158], [8.274, 3.428, 10.817], [2.666, 6.396, 6.419], [0.243, 10.16, 9.008], [8.605, 9.062, 10.135], [4.153, 3.724, 10.425], [0.246, 5.889, 12.488], [9.349, 5.873, 6.438], [6.116, 9.821, 10.094], [7.729, 3.646, 15.565], [0.214, 7.794, 10.584], [8.902, 1.745, 8.506], [3.804, 2.711, 13.303], [9.834, 4.478, 7.152], [4.126, 6.288, 10.81], [7.166, 4.316, 11.543], [1.073, 0.669, 12.439], [1.863, 9.152, 7.307], [10.144, 7.732, 8.088], [6.03, 9.548, 5.596], [9.42, 3.087, 6.346], [0.948, 4.583, 7.301], [9.185, 1.55, 6.906], [3.348, 5.159, 8.484], [5.689, 6.597, 10.496], [7.209, 9.273, 7.932], [2.166, 7.961, 6.192], [6.148, 3.354, 12.352], [10.026, 8.718, 9.422], [7.727, 5.371, 12.648], [1.078, 0.036, 7.668], [4.611, 9.432, 7.776], [5.838, 8.989, 8.73], [5.655, 7.423, 9.119], [0.795, 6.294, 15.907], [8.172, 3.594, 19.92], [1.654, 4.391, 24.481], [0.048, 0.872, 20.928], [2.94, 7.425, 20.455], [4.093, 0.882, 24.531], [6.418, 2.799, 20.315], [5.692, 7.744, 20.882], [1.689, 2.644, 22.524], [5.801, 1.07, 13.599], [1.653, 0.891, 24.477], [6.906, 7.885, 24.482], [6.059, 0.887, 20.918], [5.531, 4.385, 23.008], [0.282, 4.388, 23.005], [8.199, 6.134, 24.105], [0.48, 8.155, 20.831], [9.996, 2.734, 19.87], [4.26, 9.365, 19.3], [9.898, 9.821, 19.739], [6.293, 10.413, 18.183], [4.096, 4.384, 24.532], [5.53, 0.883, 23.009], [9.344, 0.887, 24.533], [2.614, 8.737, 16.885], [1.691, 9.636, 22.523], [3.807, 6.385, 15.447], [9.346, 4.386, 24.531], [5.642, 4.54, 20.945], [1.362, 9.906, 18.949], [9.662, 2.639, 22.715], [9.936, 9.457, 17.496], [10.445, 3.736, 18.054], [8.197, 9.634, 24.107], [9.667, 9.639, 22.718], [4.414, 2.634, 22.718], [6.264, 9.584, 20.11], [9.705, 6.149, 19.497], [6.941, 6.136, 22.522], [9.665, 6.136, 22.712], [6.217, 6.138, 18.828], [9.888, 5.773, 17.512], [2.935, 4.806, 20.288], [1.202, 6.136, 20.311], [8.196, 2.636, 24.108], [4.416, 9.633, 22.715], [6.942, 9.63, 22.524], [6.905, 4.388, 24.478], [1.655, 7.884, 24.475], [4.389, 10.059, 17.467], [1.692, 6.132, 22.519], [7.818, 1.052, 13.383], [2.193, 3.822, 15.893], [4.416, 6.134, 22.715], [0.28, 0.889, 23.008], [9.007, 1.026, 19.032], [3.173, 0.742, 20.972], [4.653, 2.649, 19.384], [2.49, 9.43, 20.534], [3.083, 2.666, 20.609], [9.347, 7.884, 24.528], [8.118, 8.796, 19.935], [0.282, 7.885, 23.003], [5.534, 7.883, 23.008], [2.946, 6.133, 24.104], [2.946, 2.635, 24.106], [4.096, 7.883, 24.532], [4.473, 6.143, 19.963], [2.947, 9.632, 24.106], [6.939, 2.634, 22.525], [6.902, 0.884, 24.478], [1.579, 2.626, 17.369], [2.463, 5.177, 13.376], [5.356, 9.218, 13.856], [0.342, 4.306, 20.934], [1.364, 6.3, 18.281], [8.289, 6.806, 17.172], [2.57, 6.841, 16.768], [6.26, 6.665, 16.562], [1.011, 3.33, 12.434], [1.622, 2.381, 19.335], [4.051, 4.327, 14.668], [7.731, 6.399, 20.287], [0.25, 1.354, 16.7], [3.914, 6.402, 17.994], [9.1, 4.583, 15.836], [8.16, 0.558, 17.009], [0.428, 4.598, 14.652], [1.058, 10.107, 16.829], [1.154, 10.044, 14.937], [5.247, 8.979, 16.069], [2.809, 0.875, 17.096], [8.214, 0.021, 14.924], [7.522, 2.553, 16.724]]}, "structure_after_r2SCAN": {"cell_angstrom": [10.5, 10.5, 30.0], "elements": "O O O Si O Si Si Si O O O O O O Si O Si Si O O O O O O Si O Si O O Si Si Si O Si O O O Si Si O O O O O O O O Si O O O Si O Si O O O O O O Si O Si O Si O Si O Si O Si O O O O O O O Hf O O O O O O Hf Hf Hf O Hf O Hf O O Hf O O O O O O O O O O Hf O O Hf O O O O Hf O Hf Hf O O O O Hf O Hf O O Hf O O O Hf Hf O O Hf Hf Hf Hf O Hf Hf O O Hf O Y O O O Nb Y O O Y Y O O O Y Y Nb O O O O O", "tags": "1010001111111110011110001100010101011111001110111010111000000010011100001121121121221222111112221212112112221122111122222121122111112122222122211111111111111111111111", "positions_angstrom": [[6.83, 7.435, 14.177], [4.009, 0.845, 6.063], [2.481, 1.816, 10.446], [4.506, 9.771, 6.178], [3.148, 3.468, 6.53], [2.521, 4.906, 7.127], [3.382, 5.1, 10.05], [9.176, 2.932, 9.595], [0.998, 8.543, 12.889], [9.002, 7.685, 12.573], [0.039, 2.432, 10.307], [8.308, 0.878, 11.202], [1.834, 5.082, 10.49], [7.207, 9.636, 12.461], [5.111, 2.146, 12.63], [4.399, 2.02, 8.423], [7.486, 9.611, 6.369], [3.996, 2.197, 10.026], [3.36, 9.768, 13.09], [4.955, 1.497, 11.128], [6.333, 7.4, 11.724], [7.993, 0.663, 6.228], [10.472, 0.589, 6.612], [8.596, 8.468, 5.955], [1.78, 9.941, 13.215], [6.466, 5.206, 10.328], [9.773, 7.464, 6.511], [3.448, 8.718, 5.467], [9.188, 4.302, 8.64], [1.553, 4.904, 12.04], [3.411, 1.947, 7.126], [7.548, 7.024, 12.82], [0.634, 7.739, 5.621], [1.171, 2.005, 11.377], [2.069, 1.305, 7.784], [8.239, 2.998, 13.967], [6.547, 4.797, 15.31], [7.576, 9.969, 10.91], [10.533, 7.528, 12.121], [8.187, 3.383, 10.796], [2.666, 6.396, 6.419], [0.243, 10.16, 9.008], [8.614, 8.991, 10.092], [4.133, 3.752, 10.44], [0.334, 5.922, 12.477], [9.349, 5.873, 6.438], [6.138, 9.832, 10.084], [7.937, 3.874, 15.343], [0.308, 7.809, 10.545], [8.902, 1.745, 8.506], [3.869, 2.67, 13.448], [9.834, 4.478, 7.152], [4.122, 6.312, 10.804], [7.152, 4.346, 11.536], [1.07, 0.682, 12.324], [1.863, 9.152, 7.307], [10.144, 7.732, 8.088], [6.03, 9.548, 5.596], [9.42, 3.087, 6.346], [0.948, 4.583, 7.301], [9.185, 1.55, 6.906], [3.348, 5.159, 8.484], [5.687, 6.602, 10.485], [7.209, 9.273, 7.932], [2.166, 7.961, 6.192], [6.041, 3.526, 12.408], [10.056, 8.707, 9.414], [7.792, 5.43, 12.553], [1.078, 0.036, 7.668], [4.611, 9.432, 7.776], [5.838, 8.989, 8.73], [5.655, 7.423, 9.119], [1.085, 6.537, 15.685], [8.534, 4.094, 19.602], [2.004, 4.915, 24.213], [0.406, 1.379, 20.671], [3.277, 7.923, 20.16], [4.443, 1.406, 24.263], [6.772, 3.315, 20.02], [6.029, 8.253, 20.628], [2.039, 3.168, 22.256], [5.96, 1.096, 13.55], [2.003, 1.415, 24.209], [7.256, 8.409, 24.214], [6.434, 1.405, 20.627], [5.881, 4.909, 22.74], [0.632, 4.911, 22.737], [8.549, 6.658, 23.837], [0.814, 8.654, 20.575], [10.352, 3.203, 19.564], [4.606, 9.845, 19.076], [10.243, 10.286, 19.542], [6.635, 10.761, 17.896], [4.446, 4.908, 24.264], [5.88, 1.407, 22.74], [9.694, 1.41, 24.265], [2.913, 9.042, 16.704], [2.041, 10.159, 22.255], [4.044, 6.689, 15.103], [9.696, 4.91, 24.263], [6.005, 5.051, 20.686], [1.719, 10.414, 18.727], [10.012, 3.162, 22.447], [10.266, 9.811, 17.354], [10.831, 4.094, 17.714], [8.547, 10.157, 23.839], [10.017, 10.163, 22.45], [4.764, 3.157, 22.45], [6.605, 10.079, 19.863], [10.053, 6.636, 19.222], [7.291, 6.66, 22.254], [10.015, 6.66, 22.444], [6.55, 6.633, 18.625], [10.188, 6.108, 17.277], [3.287, 5.299, 20.09], [1.534, 6.619, 20.049], [8.546, 3.16, 23.84], [4.766, 10.156, 22.447], [7.292, 10.154, 22.256], [7.255, 4.912, 24.21], [2.005, 8.408, 24.207], [4.744, 10.368, 17.2], [2.042, 6.656, 22.251], [7.987, 1.127, 13.251], [2.664, 4.187, 15.798], [4.766, 6.657, 22.447], [0.63, 1.413, 22.74], [9.361, 1.48, 18.78], [3.569, 1.243, 20.733], [4.988, 3.187, 19.131], [2.86, 9.939, 20.287], [3.444, 3.176, 20.401], [9.697, 8.408, 24.26], [8.456, 9.283, 19.702], [0.632, 8.409, 22.735], [5.884, 8.407, 22.74], [3.296, 6.657, 23.836], [3.296, 3.159, 23.838], [4.446, 8.407, 24.264], [4.807, 6.628, 19.723], [3.297, 10.156, 23.838], [7.289, 3.158, 22.257], [7.252, 1.408, 24.21], [2.079, 2.907, 17.174], [2.64, 5.212, 13.151], [5.404, 9.214, 13.673], [0.673, 4.797, 20.657], [1.708, 6.658, 18.032], [8.577, 7.07, 16.886], [2.884, 7.138, 16.502], [6.509, 6.912, 16.387], [1.09, 3.353, 12.382], [1.994, 2.861, 19.126], [4.396, 4.575, 14.379], [8.086, 6.917, 20.045], [0.68, 1.711, 16.452], [4.267, 6.727, 17.701], [9.313, 4.802, 15.539], [8.51, 0.876, 16.8], [0.78, 4.7, 14.651], [1.378, 10.428, 16.648], [1.359, 10.191, 14.785], [5.526, 9.169, 15.868], [3.222, 1.199, 16.833], [8.656, 0.226, 14.75], [7.781, 2.839, 16.563]]}, "run_times": ["melt and quench of 2 cells with the learned potential PET-MAD, 64 runs (166 atoms): 2,129 to 5,341 s each on 4 vCPUs (AMD EPYC, Intel Xeon).", "r²SCAN relaxation, 128 runs (166 atoms): 112 to 781 s each on 16 vCPUs (AMD EPYC, Intel Xeon).", "HSE06 single point, 4 runs (166 atoms): 390 to 720 s each on 16 vCPUs (AMD EPYC, Intel Xeon)."]}